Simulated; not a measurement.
{"formula": "Cs2NaScP2", "space_group": "Ibam", "property": "spin–orbit splittings at the band edges", "method": {"name": "r²SCAN with spin–orbit coupling", "program": "dft", "known_error": "In our tests on 11 semiconductors with no atom heavier than tellurium, r²SCAN's split-off energies were typically 5% under the measured ones (in Carrier and Wei, arXiv:cond-mat/0403409), while its gaps are usually too narrow, and its spin splittings have had only one test against measurement (Sakano et al., arXiv:1205.3005)."}, "notes": ["The bands, and so the gap, were made self-consistent with spin–orbit coupling, with no atom moved.", "The crystal has an inversion, which with time reversal keeps every level twofold, so no band's spins are split.", "Coordinates of k are in the reciprocal axes of the conventional cell.", "The remaining notes are on the crystal's structure and ground state.", "The gap in r²SCAN+rVV10 is typically 20 to 30% too narrow, by our tests."], "structure": {"cell": {"a": 6.864, "b": 15.968, "c": 6.73}, "sites": [["Cs", "8j", 0.2123, 0.182, 0], ["Na", "4a", 0, 0, 0.25], ["Sc", "4b", 0.5, 0, 0.25], ["P", "8j", 0.2094, 0.4147, 0]], "relaxed_in": "r²SCAN+rVV10", "starting_structure": "a guess, made by putting other elements into another crystal's structure, and relaxing or resizing it with learned potentials"}, "values": {"r²SCAN_gap_without_the_coupling_eV": 1.53, "r²SCAN_gap_with_the_coupling_eV": 1.53, "valence_top_at": "near k = (0.5, 0, 0)", "conduction_bottom_at": "Γ", "valence_spin_splitting_meV": 0, "valence_spin_splitting_coefficient_α_eV_Å": 0, "conduction_spin_splitting_meV": 0, "conduction_spin_splitting_coefficient_α_eV_Å": 0}, "ground_state": {"method": "r²SCAN+rVV10", "program": "dft", "energy_above_hull_meV_per_atom": 0, "magnetic_order": "none"}, "notes_on_the_results": {"notes": ["Without the coupling, neither edge is a threefold level that lies clear of the other bands, so no split-off energy is given."]}, "run_times": {"this_property": ["r²SCAN single point, 2 runs (12 atoms): 6 s (32 k-points) and 16 s (120 k-points) on 4 vCPUs.", "r²SCAN single point with band energies (12 atoms, 32 k-points, bands at 61 k-points): 7 s on 16 vCPUs (AMD EPYC).", "r²SCAN single point with band energies (12 atoms, 32 k-points, bands at 20 k-points): 11 s on 4 vCPUs (AMD EPYC).", "r²SCAN+SOC single point with band energies (12 atoms, 32 k-points, with a search for the band edges over many further k-points): 17 s on 16 vCPUs (AMD EPYC).", "Together these used 8.6 vCPU-minutes."]}}